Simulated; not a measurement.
{"formula": "Ni3PtAl4", "space_group": "P4/mmm", "property": "electric field gradients and quadrupole couplings", "method": {"name": "r²SCAN", "program": "our DFT code", "known_error": "These runs use's own PAW data, which differ from the ground state's."}, "notes": ["The gradients are for atoms at rest. Vzz is the tensor's principal value of largest size. A coupling is the size of eQVzz/h, for the isotope's tabulated quadrupole moment Q (Stone, IAEA, INDC(NDS)-0833, 2021). A site's number counts its element's sites in the structure's order.", "Spin–orbit coupling is left out, which can move the gradients at and beside Pt. In our tests it moved some heavy elements' by next to nothing, and Bi's in Bi₂Se₃ by over half.", "We haven't compared a gradient at Pt with measurement, so the known error doesn't cover it."], "caution": "Some of these results are doubtful; see the notes after them.", "structure": {"cell": {"a": 2.899, "c": 11.819}, "sites": [["Ni", "1a", 0, 0, 0], ["Ni", "2g", 0, 0, 0.2391], ["Pt", "1b", 0, 0, 0.5], ["Al", "2h", 0.5, 0.5, 0.1198], ["Al", "2h", 0.5, 0.5, 0.3582]], "relaxed_in": "r²SCAN", "starting_structure": "a calculated one from the Materials Project"}, "values": {"sites": {"Ni1": {"Vzz_1e21_V_per_m2": -0.55, "asymmetry": 0.0, "isotope": "61Ni", "quadrupole_coupling_size_MHz": 2.17, "highest_NQR_line_MHz": 1.09}, "Ni2": {"Vzz_1e21_V_per_m2": 0.16, "asymmetry": 0.0, "isotope": "61Ni", "quadrupole_coupling_size_MHz": 0.611, "highest_NQR_line_MHz": 0.306}, "Pt": {"Vzz_1e21_V_per_m2": 3.82, "asymmetry": 0.0, "Vzz_axis": "along c"}, "Al1": {"Vzz_1e21_V_per_m2": 0.08, "asymmetry": 0.0, "isotope": "27Al", "quadrupole_coupling_size_MHz": 0.278, "highest_NQR_line_MHz": 0.083}, "Al2": {"Vzz_1e21_V_per_m2": -0.16, "asymmetry": 0.0, "isotope": "27Al", "quadrupole_coupling_size_MHz": 0.578, "highest_NQR_line_MHz": 0.173}}}, "ground_state": {"method": "r²SCAN", "program": "our DFT code", "energy_above_hull_meV_per_atom": 37, "magnetic_order": "none"}, "notes_on_the_results": {"notes": ["At Pt, a coarser mesh of k-points changes the gradient by 7%.", "By Löwdin's projections in our DFT code, Pt's d orbitals hold 9.08 electrons, and dxy + dx²−y² − (dxz + dyz)/2 − dz² is 0.00, with z along the axis of Vzz. These counts move charge from anions to cations, so they compare only between sites with like neighbours, and to about 0.03 electron. A positive imbalance makes Vzz more positive, but uneven p orbitals, which aren't counted, often outweigh it.", "The gradient at Pt is what is left of large parts that cancel.", "The gradient at Ni1 and Ni2 is less sure than the known error says. In our repeats of gradients over 0.3 × 10²¹ V/m² that passed our other checks, our DFT code's and VASP's sizes differed by over a quarter at 17 of 48 sites of Ni, against 4% of the sites of most other elements.", "At Ni1, Ni2, Al1 and Al2, a coarser mesh of k-points may change the gradient by up to a quarter, or by 0.04 × 10²¹ V/m² where it is small.", "The remaining notes are on the crystal's structure and ground state.", "Another structure of this formula, one from OQMD in space group R3, lies 9 meV per atom below the crystal."]}, "run_times": {"this_property": ["Our DFT code, r²SCAN single point with electric field gradients (8 atoms, 3,920 k-points): 66 s on 4 vCPUs (Intel Xeon).", "Our DFT code, r²SCAN single point with electric field gradients on a coarser k-mesh as a check (8 atoms, 1,936 k-points): 27 s on 4 vCPUs (Intel Xeon).", "Our DFT code, r²SCAN single point (8 atoms, 864 k-points): 24 s on 4 vCPUs (Intel Xeon).", "Together these used 7.8 vCPU-minutes."]}}